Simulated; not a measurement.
{"material": "amorphous Hf₀.₈B₀.₂O₁.₁₆N₀.₅ on GaN", "family": "amorphous insulators on GaN and silicon carbide", "design": {"channel": "GaN", "host": "Hf", "guest": "B", "share": 0.2, "nitrogen": 0.3}, "what": "band alignment of amorphous Hf₀.₈B₀.₂O₁.₁₆N₀.₅ on GaN(0001)", "method": "The line-up is the mean of 10 stacks in r²SCAN, and the insulator's edges are the median of 6 vibrating cells in dielectric-dependent PBE0. All were quenched with the learned potential PET-MAD. The channel's edges are HSE06's, with spin–orbit coupling. The code is our DFT code, but for the channel's lattice and spin–orbit shift and the permittivity, which are VASP's. The interfaces are abrupt, with no interlayer. A stack has a gap if r²SCAN gives it over 0.3 eV at its one k-point. The others are averaged in, and the barriers are unsound if they are the majority. The optical permittivity is from r²SCAN in VASP.", "check_against_measurements": {"summary": "Barriers for holes were compared with 18 photoemission values from three groups, mostly of simple oxides on GaN. A change of insulator within one group's values was 0.63 eV off, against 1.03 eV for predicting no change, but among the metal oxides alone it was hardly better than predicting no change. Barriers for electrons failed the same check (1.6 eV off, no better than no change), and oxynitrides, the interface's own dipole and the other properties are unchecked.", "properties": {"barrier for holes": {"bar": "missed, with an error in a change of 0.63 eV, where 0.5 was allowed and predicting no change gives 1.03", "least_change_taken_as_resolved": "0.65 eV"}}, "failed": {"barrier for electrons": "an error in a change of 1.63 eV, against a bar of 0.50 and 1.60 for predicting no change"}}, "known_limit": "Against 12 measured cases on GaN and SiC, ten of this method's conduction edges were within about 0.8 eV, as often high as low. MgO's was about 3 eV too low, and that of an oxide of Al and Ti 1.5 eV too high. So a change in the barrier for electrons between insulators was no better than predicting none.", "caveats": ["By our own rule, a cell is partly crystallised if its cations' strongest Bragg peak is over half a perfect crystal's. Glassy ones have 0.15 to 0.4 of it, and some lie between.", "The hybrid's gaps of these glasses can miss those of real films by about 2 eV either way. Silica's is 9.9 eV against a measured 8.9 (Afanas'ev and Stesmans, 2000), and MgO's barriers on GaN are 2.3 eV for holes and 0.1 for electrons, against a measured 1.2 and 2.8 (Supardan and colleagues, 2019)."], "against_photoemission": "This very pair wasn't compared. In the check's HfO₂ on GaN, the barrier for holes is 0.31 eV above the median of 2 series of measurements (whose values span 1.3 eV). Nitrogen moves the valence edge, and this design may miss by another amount.", "percent_of_stacks_with_a_gap": 100.0, "channel_gap_ev": 3.154, "values": {"electron_barrier_ev": 1.324, "hole_barrier_ev": 0.09, "insulator_gap_ev": 4.569, "density_g_cm3": 8.394, "optical_permittivity": 4.642}, "standard_errors_of_sampling": {"electron_barrier_ev": 0.122, "hole_barrier_ev": 0.161, "insulator_gap_ev": 0.094, "density_g_cm3": 0.135, "optical_permittivity": 0.08}, "partly_crystallised_but_counted_with_the_rest": {"stacks": "0 of 10", "cells_of_the_glass": "0 of 6"}, "definitions": "The barrier for holes is the channel's valence edge less the insulator's, and that for electrons is the insulator's conduction edge less the channel's. By our own rule, the glass's valence edge passes over one filled level for every 20 anions, which in oxides usually puts it 0.2 to 0.7 eV under the highest, and with nitrogen can put it further. Its conduction edge passes over up to as many empty levels that are spread over fewer than ten atoms.", "run_times": ["r²SCAN and HSE06 on the channel's crystal in our DFT code (4 atoms): 11 s on 16 vCPUs (Intel Xeon).", "melt, quench and vibrations of the glass with PET-MAD, 6 runs (106 atoms): 1,782 to 2,114 s each on 4 vCPUs (AMD EPYC).", "r²SCAN relaxation of the glass in our DFT code, 6 runs (106 atoms): 197 to 1,132 s each on 16 vCPUs (AMD EPYC, Intel Xeon).", "levels of the glass in our DFT code, once with HSE06 and twice with dielectric-dependent PBE0, 6 runs (106 atoms): 502 to 942 s each on 16 vCPUs (AMD EPYC, Intel Xeon).", "melt and quench of the insulator on the channel with PET-MAD, 10 runs (295 atoms): 1,401 to 2,539 s each on 16 vCPUs (AMD EPYC).", "r²SCAN relaxation of the stack in our DFT code, 10 runs (385 atoms): 489 to 1,904 s each on 16 vCPUs (AMD EPYC, Intel Xeon)."]}